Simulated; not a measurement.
{"formula": "La3YAu2", "space_group": "Pmc2_1", "property": "Mössbauer parameters", "of": {"nucleus": "197Au"}, "method": {"name": "r²SCAN", "program": "dft", "known_error": "Those of linear gold(I) were 11 to 38% too small, and those of square-planar gold(III) up to 1.9 mm/s off, most of all where the measured one is near zero."}, "notes": ["Spin–orbit coupling is left out, which can move the gradients at and beside Au. In our tests it moved some heavy elements' by next to nothing, and Bi's in Bi₂Se₃ by over half.", "Where the asymmetry is near 1, the signs and Vzz's axis say little.", "The line was fitted to shifts from −1.47 to +2.45 mm/s, so one outside that range may be further off."], "values": {"sites": {"Au1": {"isomer_shift_mm_per_s": null, "quadrupole_splitting_mm_per_s": -2.36, "Vzz_1e21_V_per_m2": -20.1, "asymmetry": 0.84, "Vzz_axis": "along a"}, "Au2": {"isomer_shift_mm_per_s": null, "quadrupole_splitting_mm_per_s": 0.82, "Vzz_1e21_V_per_m2": 7.26, "asymmetry": 0.65, "Vzz_axis": "at 82° to its shortest bond (to Y)"}}}, "structure": {"cell": {"a": 5.153, "b": 9.466, "c": 7.279}, "sites": [["La", "2a", 0, 0.082, 0], ["La", "2a", 0, 0.3378, 0.3512], ["La", "2b", 0.5, 0.1615, 0.655], ["Y", "2b", 0.5, 0.4255, 0.006], ["Au", "2a", 0, 0.3535, 0.7742], ["Au", "2b", 0.5, 0.163, 0.2337]], "relaxed_in": "r²SCAN", "starting_structure": "a calculated one from the Alexandria database"}, "ground_state": {"method": "r²SCAN", "program": "dft", "energy_above_hull_meV_per_atom": 22, "magnetic_order": "none"}, "notes_on_the_results": {"notes": ["The parameters are for atoms at rest. Velocities are for the γ ray of 77.3 keV. The splitting has the sign of eQVzz, for the ground level's tabulated quadrupole moment Q of +547 mb (Stone, IAEA, INDC(NDS)-0833, 2021). A site's number counts its element's sites in the structure's order.", "At Au1 the isomer shift comes out as +6.52 mm/s.", "At Au2 the isomer shift comes out as +6.79 mm/s.", "By Löwdin's projections in the DFT code, Au1's d orbitals hold 9.51 electrons, and dxy + dx²−y² − (dxz + dyz)/2 − dz² is 0.00, with z along the axis of Vzz; Au2's d orbitals hold 9.50 electrons, and dxy + dx²−y² − (dxz + dyz)/2 − dz² is −0.01, with z along the axis of Vzz. These counts move charge from anions to cations, so they compare only between sites with like neighbours, and to about 0.03 electron. A positive imbalance makes Vzz more positive, but uneven p orbitals, which aren't counted, often outweigh it.", "The isomer shift is against a source in Pt, from the density at the nucleus by a straight line that is fitted to the measured shifts of 12 sites. It misses those by nearly a fifth of their range, so the shift isn't given as a value."]}, "run_times": {"this_property": ["r²SCAN single point with electric field gradients (12 atoms, 540 k-points): 4.4 min on 4 vCPUs (Intel Xeon).", "r²SCAN single point with electric field gradients on a coarser k-mesh as a check (12 atoms, 240 k-points): 61 s on 4 vCPUs (Intel Xeon).", "r²SCAN single point (12 atoms, 240 k-points): 30 s on 16 vCPUs (AMD EPYC).", "Together these used 30 vCPU-minutes."]}}